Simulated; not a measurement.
{"formula": "ZrCoGe", "space_group": "P4/nmm", "property": "magnetic moments under pressure", "method": {"name": "r²SCAN, from cells of slightly less and more volume with the shape and atoms relaxed, at 0 K", "program": "dft", "known_error": "In our tests of r²SCAN on three strongly magnetic metals, the net moment's fall with pressure was within 12% of the measured one in two of them, but three times too small in YFe₂, and in 29 crystals whose d ln m/d ln V was 1 or more, another meta-GGA found no magnetic order in half, and typically differed by a factor of two in the rest."}, "notes": ["The remaining notes are on the crystal's structure and ground state.", "r²SCAN puts the magnetic metals Cr, Fe and Co too low in energy beside many of their compounds, so one that has been made can seem unstable, most of all where that element is among its competing phases.", "r²SCAN can give a metal moments that are too large, or that the real one lacks, and can choose the wrong order."], "caution": "The crystal's structure or ground state is in some doubt; see the notes after the results.", "values": {"log_moment_slope_with_log_volume": 3.2, "hydrostatic_bulk_modulus_GPa": 122}, "structure": {"origin_choice": 2, "cell": {"a": 3.903, "c": 6.28}, "sites": [["Zr", "2c", 0.25, 0.25, 0.3071], ["Co", "2a", 0.75, 0.25, 0], ["Ge", "2c", 0.25, 0.25, 0.7704]], "relaxed_in": "r²SCAN", "starting_structure": "a calculated one from the Alexandria database"}, "ground_state": {"method": "r²SCAN", "program": "dft", "energy_above_hull_meV_per_atom": 24, "magnetic_order": "ferromagnetic"}, "notes_on_the_results": {"notes": ["With 2% less and more volume (steps of 0.02 in ln V), and the shape and atoms relaxed, in the same magnetic order, the pressure changes by +2.47 and −2.40 GPa, which is a bulk modulus of 122 GPa. Each 1% of volume changes a by 0.47% and c by 0.05%.", "The integral of the spin density's size, which is 0.44 μB per atom, changes by −7.13% when squeezed and by +5.69% when stretched, so d ln m/d ln V is 3.20. The net moment changes by −0.048 and +0.042 μB per formula unit.", "The remaining notes are on the crystal's structure and ground state.", "The crystal lies 24 meV per atom above another structure of this formula, one from the Materials Project in space group Pnma."]}, "run_times": {"this_property": ["r²SCAN relaxation in a fixed cell, 7 runs (6 atoms, 968 k-points, spin-polarised): from 11 s (1 step) to 27 s (4 steps) on 16 vCPUs (Intel Xeon), summing to 2.0 min."]}}